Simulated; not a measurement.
{"formula": "Ti3As", "space_group": "P4_2/n", "property": "surface energy and work function", "of": {"face": "(1 0 0)", "termination": "Ti, with As at 0.11 Å and Ti at 0.34 Å beneath it as cut"}, "method": {"name": "r²SCAN on a slab", "program": "dft", "known_error": "In our r²SCAN tests on four faces of Fe and Ni, work functions were 0.25 to 1.0 eV too low, and Fe's mean surface energy matched measurement; other magnets' are untested."}, "notes": ["The slab was started in the crystal's magnetic order, and no other was tried at the face.", "The surface stress is rough: in our test on one face of a metal, it went from 0.8 to 1.9 N/m with the mesh and the thickness.", "The moments are sizes, for each element's outermost atoms, however deep those lie. Each is within a sphere whose radius is about 0.4 of its atom's shortest bond, so a change in that bond at the face changes the value by that alone.", "The cut breaks 34.8 Ti–Ti (2.83 to 3.15 Å) and 19.3 Ti–As (2.55 to 2.69 Å) bonds per nm², for the two new faces together.", "The slab is bare and stoichiometric. A learned potential (PET-OMat) chose its cut and starting positions, from which r²SCAN relaxed it. A reconstruction may have been missed, and no other thickness was tried."], "caution": "Some of these results are doubtful; see the notes after them.", "values": {"surface_energy_J_per_m2": 1.98, "work_function_eV": 3.58, "tensile_surface_stress_averaged_over_directions_N_per_m": 2.1, "outer_atoms_move_out_from_slab_middle_A": {"Ti": -0.14}, "moment_within_spheres_of_topmost_atoms_μB": {"Ti": 1.22}, "their_moment_within_spheres_in_the_crystal_μB": {"Ti": 0.06}}, "structure": {"origin_choice": 2, "cell": {"a": 10.135, "c": 5.109}, "sites": [["Ti", "8g", 0.0345, 0.5681, 0.2438], ["Ti", "8g", 0.1066, 0.2219, 0.0367], ["Ti", "8g", 0.145, 0.6675, 0.7123], ["As", "8g", 0.0449, 0.2087, 0.5383]], "relaxed_in": "r²SCAN", "starting_structure": "a calculated one from the Materials Project", "slab": {"atoms": 64, "thickness_A": 20.3, "surface_cell": {"a": 5.11, "b": 10.13, "gamma": 90.0}}}, "ground_state": {"method": "r²SCAN", "program": "dft", "energy_above_hull_meV_per_atom": 0, "magnetic_order": "antiferromagnetic"}, "notes_on_the_results": {"notes": ["Those differ slightly, which adds to the error of any difference between the runs, and can by itself fail a check.", "Another cut of this face gives 1.88 J/m².", "The remaining notes are on the crystal's structure and ground state.", "Only some starts reach its moments, and DFT often gives such a metal moments that the real one lacks, so this one's may not be real."]}, "run_times": {"this_property": ["The learned potential PET-OMat, first guess at the structure, which DFT may not use (32 atoms): 8 s on 4 vCPUs (Intel Xeon).", "The learned potential PET-OMat, screening and relaxations of candidate slabs, 3 runs (at most 96 atoms): from 37 s (1 face) to 2.2 min (8 faces) on 16 vCPUs, summing to 3.6 min.", "r²SCAN relaxation in a fixed cell, 4 runs (64 atoms, spin-polarised, cell with vacuum): from 4.9 min (24 k-points, 5 steps) to 11 min (32 k-points, 6 steps) on 16 vCPUs (Intel Xeon), summing to 34 min.", "r²SCAN single point, 8 runs (spin-polarised): from 4.0 min (32 atoms, 462 k-points) to 16 min (64 atoms, 66 k-points, cell with vacuum) on 16 vCPUs (Intel Xeon), summing to 61 min.", "r²SCAN relaxation in a fixed cell (64 atoms, 32 k-points, spin-polarised, cell with vacuum, 4 steps): 3.2 h on 16 vCPUs (Intel Xeon).", "Together these used 77 vCPU-hours.", "These runs were for 5 cuts of its faces together."]}}